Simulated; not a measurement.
{"formula": "HfAuGa", "space_group": "F-43m", "property": "orbital make-up of the electronic states", "method": {"name": "r²SCAN, with Löwdin's projections of the states", "program": "our DFT code", "known_error": "In our tests on 61 crystals, our DFT code and VASP agreed within 0.05 eV on a centre and 1 point on a share nine times in ten, but another choice of orbitals often changes a share by 10 to 60% of itself, and typically moves a centre by 0.1 eV, or by 0.3 for an early metal's d and 0.7 for a metal's p."}, "notes": ["Our DFT code projects the states on free atoms' orbitals, made orthogonal by Löwdin's method, and our own script averages over energy, so counts and shares are approximate.", "A shell's centre is the mean energy of the middle 80% of its filled states, over all its element's atoms, and its marks are the means around their 10% and 90% points. Its count includes its share of the bonds, so a formally empty shell has one too.", "Energies are from the valence-band top, and states are counted down to −12 eV, or −17 for Hf 5d, Ga 4s and Ga 4p. A shell may have gaps between its marks, so its centre is a mean and needn't be a level. Weight in a distant band can pull a mark far out, and the centre too.", "The shares of the highest filled and the lowest empty state are means over any states that are degenerate with them. Those within 0.3 eV can differ, since a flatter band nearby can outweigh that state.", "The rest of the states lies in shells that aren't named, such as most elements' outer s, or in no orbital, as between the atoms. Most metals' empty p shells aren't projected on, so their neighbours' counts and shares take in part of that weight.", "These states are calculated without spin–orbit coupling, which would split Au 5d and Hf 5d.", "The remaining notes are on the crystal's structure and ground state.", "In an intermetallic compound, boride, carbide or silicide of a transition metal, the gap in r²SCAN can be too wide as well as too narrow.", "With spin–orbit coupling a gap in r²SCAN is usually too narrow, so it needn't be nearer the real one than the gap without."], "caution": "The crystal's structure or ground state is in some doubt; see the notes after the results.", "structure": {"cell": {"a": 6.225}, "sites": [["Hf", "4a", 0, 0, 0], ["Au", "4c", 0.25, 0.25, 0.25], ["Ga", "4b", 0.5, 0.5, 0.5]], "relaxed_in": "r²SCAN", "starting_structure": "a calculated one from the Alexandria database"}, "values": {"filled_shells": {"Hf 5d": {"electrons_per_atom": 3.0, "centre_eV": -2.4, "lower_mark_eV": -6.6, "upper_mark_eV": -0.4}, "Au 5d": {"electrons_per_atom": 9.3, "centre_eV": -5.75, "lower_mark_eV": -6.5, "upper_mark_eV": -5.0}, "Ga 4s": {"electrons_per_atom": 1.2, "centre_eV": -6.39, "lower_mark_eV": -8.6, "upper_mark_eV": -2.7}, "Ga 4p": {"electrons_per_atom": 2.7, "centre_eV": -2.4, "lower_mark_eV": -6.3, "upper_mark_eV": -0.6}}, "shares_within_0.3_eV_of_the_valence_band_top_percent": {"Hf 5d": 77, "Ga 4p": 15, "Au 5d": 1, "the rest": 6}, "shares_within_0.3_eV_of_the_conduction_band_bottom_percent": {"Hf 5d": 56, "Ga 4p": 27, "Au 5d": 14, "the rest": 2}, "shares_of_the_highest_filled_state_percent": {"Hf 5d": 89, "Ga 4p": 4, "Au 5d": 1, "the rest": 6}, "shares_of_the_lowest_empty_state_percent": {"Hf 5d": 56, "Ga 4p": 28, "Au 5d": 15, "the rest": 1}}, "ground_state": {"method": "r²SCAN", "program": "our DFT code", "energy_above_hull_meV_per_atom": 15, "magnetic_order": "none"}, "notes_on_the_results": {"notes": ["The remaining notes are on the crystal's structure and ground state.", "The crystal lies 15 meV per atom above another structure of this formula, one from our own calculations in space group P6_3mc."]}, "run_times": {"this_property": ["Our DFT code, r²SCAN single point with density of states (3 atoms, 8×8×8 k-mesh, 16×16×16 k-mesh for the density of states): 13 s on 4 vCPUs (AMD EPYC)."]}}